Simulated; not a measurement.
{"material": "amorphous SiO₂/largely crystalline HfO₂ with an oxide layer of 50% Ge and 50% Nb", "family": "dipole layers between amorphous silica and largely crystalline hafnia", "design": {"dopant": "Nb", "codopant": "Ge", "share": 50}, "added_cations_1e14_per_cm2": {"Ge": 3.63, "Nb": 3.63}, "method": "Learned potentials made this structure. NEP89 quenched the two films, and PET-MAD relaxed them, and then, with every mass set to 25 u, melted the middle of the stack at 5000 K, held it at 3200 K for 4.5 ps, cooled it to 1400 K in 9 ps and then to 100 K, and relaxed it. r²SCAN at 500 eV (PAW, Γ point, dipole correction) then relaxed it for up to 12 steps, towards 0.12 eV/Å. Atoms tagged 0 stayed where the potentials put them, and those tagged 2 moved as one body. The undoped stacks' and crystalline oxides' values were calculated beforehand in the DFT code, with the same PAW files. A threshold shift is the vacuum step of a blank, which is the same stack with a layer of HfO₂, less this stack's.", "check_against_measurements": "This method missed its check: for six elements, differences between mean shifts were 0.32 V off, where 0.25 was allowed and predicting no change gives 0.44. That supports a large change's direction, and not its size. The other quantities are unchecked. No measured shift was compared for Ge. No measured shift was compared for Nb.", "limits": "There is no silicon channel, gate metal or fixed charge, and the layer was put at the interface by hand. The potentials have no explicit long-range electrostatics. PET-MAD's energies favour large dipoles more than r²SCAN's do, so it probably exaggerates differences between layers. The slab's free faces can set its gap. The melt's height is fixed by an assumed volume for each oxide, which the added thickness mostly repeats.", "note": "This is one small glass. Its step scatters from glass to glass by 0.6 to 1.2 V, depending on the layer, so only the mean of many is a prediction. A state's shares are as the DFT code divides it among the atoms, and another division would give other shares.", "zero_of_the_shifts": "The blank only adds HfO₂ to HfO₂, which should shift nothing, yet its vacuum step lies 0.26 ± 0.05 V from that of the stack with no layer, for an unknown cause. So the zero of these shifts is unsure by about that much, and those from the blank were mostly more negative than the measured ones. This layer's mean shift is negative from the blank and positive from the stack with no layer, so the calculation doesn't show which way it moves a threshold.", "threshold_shift_of_all_cells_V": {"mean": -0.135, "standard_error": 0.064, "cells": 125, "mean_from_the_stack_with_no_layer": 0.124}, "r2SCAN": {"vacuum_step_hafnia_less_silica_eV": -1.522, "slab_gap_eV": 3.429, "highest_filled_state_shares": {"O": 0.96, "Si": 0.0, "Hf": 0.04, "Ge": 0.01, "Nb": 0.0}, "lowest_empty_state_shares": {"O": 0.34, "Si": 0.02, "Hf": 0.01, "Ge": 0.02, "Nb": 0.62}, "threshold_shift_V": -0.117, "largest_force_left_eV_per_angstrom": 0.408, "dopants": {"Ge": {"effective_coordination_number": 3.98, "oxygen_bond_angstrom": 1.754, "share_of_its_oxygens_on_Si": 0.27, "share_of_its_oxygens_on_Hf": 0.47}, "Nb": {"effective_coordination_number": 4.69, "oxygen_bond_angstrom": 1.927, "share_of_its_oxygens_on_Si": 0.37, "share_of_its_oxygens_on_Hf": 0.42}}, "Si_O_Si_bridges": 42, "oxygens_on_one_Si": 12, "O_O_bonds": 0}, "HSE06_on_that_structure": {"vacuum_step_hafnia_less_silica_eV": -1.63, "slab_gap_eV": 4.51}, "structure_from_the_learned_potentials": {"cell_angstrom": [10.5, 10.5, 29.0], "elements": "O O Si O Si O Si O O O O Si O Si O O Si O O O O O O Si O O O O Si O O O Si Si Si O O Si O O Si O Si O O Si Si O O Si O Si Si O Si Si O O O O O O O O O O O Si O O Si Si O O Hf Hf O O O Hf Hf O O O O Hf Hf O Hf O Hf Hf O O O O O O O Hf Hf O O O O O O O O O Hf Hf O O O Hf Hf O O Hf O Hf O O O O Hf O Hf Hf O Hf Hf O O O O O Hf O Hf O O O O O Ge O Nb Nb Ge Ge O O O O O O Nb O O O O Nb O O O Ge O O", "tags": "00001100111011010101000000110000100001011011001110101111010001100100101011122122111212212221211121221111211112211212122221222111222112221212122111111111111111111111111111", "positions_angstrom": [[2.664, 7.051, 7.258], [5.564, 3.476, 7.73], [6.219, 0.589, 6.76], [2.446, 10.055, 8.67], [8.206, 4.858, 13.697], [7.099, 10.469, 10.158], [6.163, 3.412, 6.229], [1.375, 8.033, 5.226], [6.286, 9.46, 12.446], [6.521, 6.826, 9.812], [2.709, 5.387, 15.872], [8.824, 4.387, 7.047], [4.965, 7.041, 12.046], [5.347, 2.563, 11.09], [7.292, 1.156, 7.872], [0.381, 6.629, 11.825], [5.41, 6.345, 5.736], [3.878, 6.933, 9.673], [6.736, 7.254, 5.427], [0.337, 0.074, 9.926], [0.376, 8.959, 7.477], [8.032, 5.595, 7.727], [9.531, 3.603, 8.288], [0.558, 3.048, 8.31], [3.46, 4.846, 8.308], [6.916, 9.828, 6.025], [5.023, 5.074, 14.37], [6.688, 2.552, 10.187], [0.179, 8.973, 5.879], [4.008, 6.889, 5.042], [3.392, 2.081, 8.33], [5.607, 4.732, 5.412], [0.423, 6.253, 13.388], [7.649, 8.38, 6.217], [3.836, 6.4, 8.185], [9.908, 4.815, 5.907], [5.872, 1.86, 5.763], [10.485, 1.528, 10.506], [5.21, 6.528, 7.334], [0.785, 8.181, 9.892], [4.826, 3.498, 13.997], [7.77, 8.082, 7.828], [5.165, 7.449, 10.474], [9.1, 6.789, 9.794], [9.162, 8.438, 5.58], [3.307, 0.58, 7.708], [7.819, 6.801, 8.811], [0.051, 1.661, 12.124], [5.505, 2.457, 15.037], [0.934, 4.253, 5.801], [6.341, 6.671, 16.49], [4.21, 3.451, 8.594], [7.533, 1.366, 9.475], [4.903, 1.002, 11.271], [0.968, 9.464, 8.929], [5.808, 10.169, 11.086], [0.987, 2.714, 5.18], [9.462, 5.817, 13.865], [1.383, 4.032, 7.331], [1.86, 5.415, 5.168], [4.829, 0.07, 7.456], [0.92, 2.716, 9.849], [9.003, 1.734, 9.941], [2.594, 0.757, 6.253], [7.766, 3.491, 6.248], [5.445, 3.246, 12.532], [0.278, 0.039, 5.372], [2.464, 6.873, 5.638], [4.984, 9.036, 10.304], [0.528, 1.597, 7.561], [10.096, 7.57, 10.799], [1.073, 1.298, 6.031], [8.892, 7.732, 16.3], [10.311, 6.884, 20.277], [4.268, 8.562, 19.622], [2.722, 8.656, 23.538], [1.252, 8.659, 22.144], [8.162, 3.486, 19.974], [9.223, 8.668, 21.937], [2.724, 1.654, 23.537], [9.574, 4.998, 19.753], [4.709, 10.443, 20.312], [5.313, 6.891, 20.286], [1.576, 10.408, 23.958], [7.417, 2.948, 17.115], [2.723, 5.152, 23.535], [0.14, 3.406, 22.422], [0.413, 10.287, 16.688], [7.977, 5.158, 23.522], [4.021, 6.905, 23.907], [5.386, 6.907, 22.432], [9.461, 1.748, 19.843], [4.02, 10.406, 23.912], [3.229, 3.11, 14.122], [9.505, 9.477, 14.447], [10.261, 10.427, 20.259], [9.223, 1.657, 21.94], [1.833, 7.84, 16.64], [1.255, 5.155, 22.139], [5.384, 10.407, 22.434], [4.146, 5.292, 19.692], [8.533, 3.524, 12.843], [10.131, 2.184, 17.961], [0.182, 3.378, 20.287], [3.969, 8.661, 21.951], [4.356, 3.464, 10.207], [2.408, 9.11, 18.863], [5.169, 3.297, 20.353], [7.486, 10.389, 16.385], [6.498, 8.658, 22.138], [5.387, 3.406, 22.431], [6.61, 2.724, 18.954], [4.995, 1.612, 18.292], [6.501, 1.655, 22.145], [7.71, 8.516, 18.873], [0.142, 6.907, 22.42], [1.525, 7.063, 18.63], [9.274, 6.91, 23.89], [6.83, 10.405, 23.956], [7.976, 8.658, 23.523], [9.226, 5.159, 21.936], [4.323, 1.639, 16.408], [1.576, 3.407, 23.958], [9.272, 10.41, 23.9], [3.972, 1.654, 21.951], [3.607, 6.602, 17.957], [3.706, 1.774, 19.868], [2.063, 1.262, 18.685], [7.978, 1.656, 23.527], [0.138, 10.41, 22.424], [4.021, 3.402, 23.907], [8.674, 1.435, 16.662], [6.946, 8.596, 17.062], [6.501, 5.158, 22.137], [6.831, 3.41, 23.952], [1.579, 6.904, 23.953], [2.725, 6.759, 20.171], [9.271, 3.408, 23.893], [9.38, 8.671, 19.762], [3.972, 5.153, 21.951], [1.4, 3.284, 17.865], [1.254, 1.658, 22.142], [6.832, 6.909, 23.951], [7.866, 1.082, 18.904], [0.694, 5.184, 18.408], [7.068, 8.074, 14.32], [1.938, 10.299, 17.608], [0.764, 7.49, 14.383], [5.686, 6.806, 13.753], [8.131, 9.297, 13.158], [9.196, 1.957, 13.212], [2.017, 4.158, 14.864], [2.858, 3.667, 19.416], [3.109, 2.981, 16.853], [1.418, 4.993, 13.455], [5.197, 8.896, 17.921], [9.121, 8.548, 11.732], [10.466, 8.288, 18.176], [10.44, 8.478, 15.859], [5.733, 4.562, 18.231], [8.076, 0.667, 12.834], [3.155, 0.049, 16.379], [7.718, 4.581, 15.214], [7.12, 5.081, 16.948], [9.39, 1.862, 14.917], [4.319, 7.603, 14.952], [8.442, 5.51, 18.154], [3.325, 6.943, 16.202], [7.082, 5.747, 12.955], [0.813, 3.535, 15.93]]}, "structure_after_r2SCAN": {"cell_angstrom": [10.5, 10.5, 29.0], "elements": "O O Si O Si O Si O O O O Si O Si O O Si O O O O O O Si O O O O Si O O O Si Si Si O O Si O O Si O Si O O Si Si O O Si O Si Si O Si Si O O O O O O O O O O O Si O O Si Si O O Hf Hf O O O Hf Hf O O O O Hf Hf O Hf O Hf Hf O O O O O O O Hf Hf O O O O O O O O O Hf Hf O O O Hf Hf O O Hf O Hf O O O O Hf O Hf Hf O Hf Hf O O O O O Hf O Hf O O O O O Ge O Nb Nb Ge Ge O O O O O O Nb O O O O Nb O O O Ge O O", "tags": "00001100111011010101000000110000100001011011001110101111010001100100101011122122111212212221211121221111211112211212122221222111222112221212122111111111111111111111111111", "positions_angstrom": [[2.664, 7.051, 7.258], [5.564, 3.476, 7.73], [6.219, 0.589, 6.76], [2.446, 10.055, 8.67], [8.727, 4.998, 13.695], [7.281, 10.406, 10.202], [6.163, 3.412, 6.229], [1.375, 8.033, 5.226], [6.62, 9.17, 12.46], [6.557, 6.784, 9.759], [3.695, 5.078, 15.867], [8.824, 4.387, 7.047], [5.196, 6.918, 11.993], [5.522, 2.514, 11.046], [7.292, 1.156, 7.872], [0.496, 6.484, 11.768], [5.41, 6.345, 5.736], [3.919, 6.974, 9.662], [6.736, 7.254, 5.427], [0.372, 0.022, 9.938], [0.376, 8.959, 7.477], [8.032, 5.595, 7.727], [9.531, 3.603, 8.288], [0.558, 3.048, 8.31], [3.46, 4.846, 8.308], [6.916, 9.828, 6.025], [5.69, 5.205, 14.11], [6.755, 2.494, 10.028], [0.179, 8.973, 5.879], [4.008, 6.889, 5.042], [3.392, 2.081, 8.33], [5.607, 4.732, 5.412], [0.904, 6.292, 13.308], [7.649, 8.38, 6.217], [3.836, 6.4, 8.185], [9.908, 4.815, 5.907], [5.872, 1.86, 5.763], [10.566, 1.497, 10.474], [5.21, 6.528, 7.334], [0.889, 8.124, 9.876], [5.398, 3.607, 13.823], [7.77, 8.082, 7.828], [5.243, 7.432, 10.447], [9.124, 6.88, 9.84], [9.162, 8.438, 5.58], [3.307, 0.58, 7.708], [7.874, 6.807, 8.81], [0.158, 1.642, 12.083], [6.068, 2.55, 14.846], [0.934, 4.253, 5.801], [6.909, 6.711, 16.598], [4.21, 3.451, 8.594], [7.633, 1.292, 9.446], [5.232, 0.946, 11.496], [0.993, 9.425, 8.925], [6.054, 10.061, 11.202], [0.987, 2.714, 5.18], [10.203, 5.509, 14.008], [1.383, 4.032, 7.331], [1.86, 5.415, 5.168], [4.829, 0.07, 7.456], [0.976, 2.704, 9.826], [9.09, 1.716, 9.912], [2.594, 0.757, 6.253], [7.766, 3.491, 6.248], [5.948, 3.358, 12.336], [0.278, 0.039, 5.372], [2.464, 6.873, 5.638], [5.104, 9.033, 10.4], [0.528, 1.597, 7.561], [10.218, 7.547, 10.835], [1.073, 1.298, 6.031], [9.461, 7.74, 16.21], [11.039, 6.78, 20.13], [4.923, 8.416, 19.536], [3.464, 8.533, 23.407], [1.994, 8.536, 22.013], [8.928, 3.377, 19.876], [9.965, 8.544, 21.806], [3.466, 1.531, 23.406], [10.338, 4.881, 19.621], [5.372, 10.322, 20.184], [6.034, 6.777, 20.163], [2.318, 10.285, 23.827], [8.092, 3.005, 17.027], [3.465, 5.029, 23.404], [0.882, 3.283, 22.291], [1.248, 10.178, 16.528], [8.719, 5.035, 23.391], [4.763, 6.782, 23.776], [6.128, 6.784, 22.301], [10.234, 1.644, 19.67], [4.762, 10.282, 23.782], [3.802, 3.26, 13.79], [9.893, 9.681, 14.602], [10.961, 10.298, 20.11], [9.965, 1.534, 21.809], [2.374, 7.469, 16.43], [1.997, 5.032, 22.008], [6.126, 10.284, 22.303], [4.829, 5.184, 19.59], [8.753, 3.661, 12.758], [10.846, 2.098, 17.76], [0.937, 3.242, 20.17], [4.711, 8.538, 21.821], [4.408, 3.339, 10.214], [3.092, 8.948, 18.68], [5.874, 3.193, 20.25], [7.636, 10.676, 16.258], [7.24, 8.535, 22.007], [6.129, 3.283, 22.3], [7.339, 2.705, 18.873], [5.756, 1.56, 18.196], [7.243, 1.532, 22.014], [8.449, 8.687, 18.625], [0.884, 6.784, 22.289], [2.187, 6.939, 18.512], [10.016, 6.787, 23.759], [7.572, 10.282, 23.825], [8.718, 8.535, 23.392], [9.968, 5.036, 21.806], [5.271, 1.381, 16.25], [2.318, 3.284, 23.827], [10.014, 10.286, 23.769], [4.714, 1.53, 21.82], [4.282, 6.547, 17.883], [4.439, 1.655, 19.721], [2.769, 1.114, 18.594], [8.72, 1.533, 23.396], [0.88, 10.286, 22.294], [4.763, 3.279, 23.776], [9.2, 1.439, 16.561], [7.5, 8.703, 16.865], [7.243, 5.035, 22.006], [7.573, 3.287, 23.822], [2.321, 6.781, 23.822], [3.413, 6.659, 20.07], [10.013, 3.285, 23.762], [10.056, 8.57, 19.611], [4.714, 5.03, 21.82], [2.176, 3.138, 17.605], [1.996, 1.535, 22.012], [7.574, 6.786, 23.82], [8.597, 1.066, 18.719], [1.432, 5.038, 18.278], [7.49, 8.334, 14.568], [2.754, 10.206, 17.461], [1.087, 7.683, 14.131], [6.178, 6.993, 13.583], [8.543, 9.414, 13.334], [9.362, 2.081, 13.172], [2.685, 4.245, 14.678], [3.62, 3.552, 19.149], [3.788, 2.506, 16.599], [2.222, 5.379, 13.425], [5.847, 8.849, 17.867], [9.48, 8.603, 11.881], [11.137, 8.19, 18.014], [11.05, 8.437, 15.824], [6.405, 4.527, 18.188], [8.209, 0.751, 12.972], [4.038, -0.184, 16.292], [8.134, 4.697, 15.156], [7.76, 5.158, 16.945], [9.798, 2.066, 14.833], [4.884, 7.598, 14.914], [9.149, 5.513, 18.123], [3.993, 6.759, 16.132], [7.84, 6.179, 13.005], [1.511, 3.583, 15.741]]}, "run_times": ["melt and quench of 2 cells with the learned potential PET-MAD, 64 runs (170 atoms): 2,487 to 5,472 s each on 4 vCPUs (AMD EPYC, Intel Xeon).", "r²SCAN relaxation, 128 runs (170 atoms): 121 to 1,749 s each on 16 vCPUs (AMD EPYC, Intel Xeon).", "HSE06 single point, 4 runs (170 atoms): 461 to 986 s each on 16 vCPUs (AMD EPYC, Intel Xeon)."]}